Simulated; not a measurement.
{"material": "amorphous Sb₄₁Te₃₂Se₂₇", "family": "selector and phase-change alloys", "design": {"base": "Sb", "second": "Te", "second_percent": 32, "third": "Se", "third_percent": 27, "fourth": null, "fourth_percent": 0}, "nominal_atomic_percent": {"Sb": 41.0, "Se": 27.0, "Te": 32.0}, "method": "One cell of this glass, which learned potentials quenched from the melt and DFT then relaxed. One cell's values scatter about the glass's. The melts were cooled under a load, which was chosen to bring six trial glasses near their measured densities. So fast a quench leaves more disorder than a real glass has, and the composition may really crystallise or unmix. VASP then calculated the cells in r²SCAN+rVV10 at one k-point, without spin. A cell counts as relaxed if no force is over 0.15 eV/Å. A learned potential proposes how the ions follow a strain or a field, and directions in which it slides are pinned. That can leave one cell's modulus a fifth too high. The moduli are Voigt's averages, an upper bound. Neighbours are counted within 0.4 Å of the sum of their covalent radii but not across four-membered rings, and their means are over the atoms. The mean bond length averages each kind of bond's median. The formation energy is from the elements' crystals and molecules, whose runs had their own cutoff and k-meshes, with no correction. The electrons' responses are plain r²SCAN's. The spectrum is of independent electrons on a finer mesh, with the empty bands raised by HSE06's shift. Tauc's line is fitted where α is 100,000 to 400,000 per cm. The index is at 1550 nm, from that spectrum alone. The index leaves out the defects' absorption, below the Tauc gap or under 0.25 eV in r²SCAN. A nearly gapless cell's index can be a fifth from the others'.", "check_against_measurements": {"summary": "Against measurements on chalcogenide films and glasses, this method's mean error, and its root-mean-square error in a change, were: density 3% low and 4% (32 cases, and 1 with no value); Young's modulus 14% low and 20% (32 cases); index 7% high and 11% (18 cases); dielectric constant κ 4% high and 24% (8 cases, and 2 with no value); Tauc gap 22% low and 29% (27 cases). Over amorphous materials of all sorts, they were 1% high and 2% for 50 bond lengths, and 1% high and 13% for 53 coordination numbers. Between like materials the Tauc gap did no better than predicting no change. There were too few cases to judge dielectric constant κ. No formation energy or thermal conductivity was compared.", "properties": {"density": {"bar": "met", "least_change_taken_as_resolved": "10%"}, "Young's modulus": {"bar": "missed, with an error in a change of 20%, against a bar of 13% and 44% for predicting no change", "least_change_taken_as_resolved": "22%"}, "refractive index": {"bar": "missed, with an error in a change of 11%, against a bar of 3.5% and 22% for predicting no change", "least_change_taken_as_resolved": "13%"}, "mean bond length": {"bar": "missed, with an error in a change of 2.7% among films, against a bar of 2% and 22% for predicting no change", "least_change_taken_as_resolved": "4%"}, "mean coordination number": {"bar": "missed, with an error in a change of 13% (15% among films), against a bar of 10% and 69% for predicting no change", "least_change_taken_as_resolved": "17%"}}, "failed": {"Tauc gap, between like materials": "an error in a change of 29%, against a bar of 9% and 24% for predicting no change"}}, "atoms_in_the_cell": {"Sb": 42, "Se": 28, "Te": 33}, "density_g_per_cm3": 5.622, "youngs_modulus_gpa": 18.436, "mean_coordination": 2.602, "mean_bond_length_angstrom": 2.802, "formation_energy_ev_per_atom": -0.092, "refractive_index": 4.329, "tauc_gap_ev": 0.848, "bulk_modulus_gpa": 17.522, "shear_modulus_gpa": 6.959, "hse06_gap_between_levels_at_gamma_ev": 1.032, "failures": ["It gave no response to a field. Its Born charges missed their sum rule by over 0.1 e an atom, as a stalled run's can, and it is left out."], "structure_from_the_learned_potential": {"cubic_cell_side_angstrom": 14.862, "positions_angstrom": {"Sb": [[7.998, 8.155, 11.035], [3.608, 14.362, 1.184], [7.765, 13.531, 4.314], [3.873, 3.491, 13.74], [10.86, 0.895, 4.138], [7.901, 1.3, 7.241], [0.528, 13.724, 9.072], [10.629, 12.517, 1.349], [11.82, 11.189, 9.567], [14.227, 2.878, 3.141], [7.857, 4.385, 10.224], [1.938, 3.988, 4.856], [7.674, 9.18, 5.393], [14.697, 5.33, 9.052], [8.623, 5.41, 2.583], [11.144, 3.574, 8.121], [1.932, 10.5, 4.291], [14.474, 9.139, 13.376], [4.772, 2.123, 9.626], [11.491, 4.042, 0.352], [5.783, 4.442, 4.61], [1.346, 13.288, 13.21], [5.822, 12.719, 2.105], [11.425, 6.948, 10.982], [3.553, 7.83, 5.629], [11.449, 11.456, 5.148], [8.03, 12.339, 8.073], [0.615, 5.298, 12.453], [0.801, 14.591, 4.873], [0.661, 2.146, 10.9], [9.934, 13.04, 12.597], [4.27, 8.109, 13.195], [12.73, 0.846, 13.019], [0.46, 10.541, 6.797], [6.906, 0.108, 13.617], [14.429, 10.653, 2.268], [3.628, 6.296, 1.864], [4.497, 9.187, 9.082], [11.848, 7.341, 7.018], [5.942, 11.683, 12.104], [4.296, 13.769, 6.582], [10.643, 8.421, 2.634]], "Se": [[12.385, 13.215, 13.604], [6.228, 0.654, 5.115], [6.286, 2.799, 11.692], [2.438, 0.896, 6.534], [13.473, 5.285, 6.702], [8.976, 0.114, 2.473], [6.929, 10.648, 9.899], [6.268, 3.29, 7.799], [1.515, 7.719, 12.065], [5.693, 6.805, 3.496], [6.266, 11.621, 6.286], [7.358, 12.685, 0.009], [0.995, 3.105, 8.449], [10.389, 13.491, 10.096], [0.339, 0.837, 13.804], [3.855, 3.42, 3.141], [9.429, 2.335, 9.759], [9.354, 10.864, 3.138], [2.987, 4.437, 11.475], [3.745, 14.319, 13.474], [8.788, 7.448, 1.001], [2.301, 0.148, 10.588], [1.502, 12.298, 0.745], [3.185, 12.784, 4.168], [9.407, 7.209, 4.824], [9.908, 5.88, 8.254], [1.226, 1.143, 2.663], [9.438, 0.696, 13.349]], "Te": [[0.409, 8.143, 1.03], [8.784, 3.419, 0.449], [5.586, 5.6, 14.589], [3.439, 9.184, 1.289], [13.618, 1.738, 5.626], [11.988, 10.141, 0.433], [12.313, 1.562, 1.435], [3.352, 10.573, 11.749], [5.282, 6.902, 10.662], [13.35, 8.4, 9.193], [2.043, 7.905, 8.054], [14.402, 11.662, 10.761], [12.815, 6.874, 13.511], [13.209, 9.124, 4.568], [8.981, 5.773, 12.524], [9.676, 9.965, 7.35], [13.162, 0.693, 10.132], [1.33, 6.679, 4.077], [12.737, 13.282, 3.115], [1.414, 4.475, 0.207], [6.032, 9.931, 2.24], [12.512, 4.228, 10.647], [13.433, 12.76, 6.86], [11.532, 5.301, 2.882], [10.612, 9.874, 11.815], [3.874, 5.134, 6.659], [5.901, 1.429, 1.057], [5.794, 14.349, 9.308], [10.053, 13.999, 6.368], [6.361, 7.569, 7.338], [2.656, 11.88, 8.164], [9.369, 3.091, 5.506], [7.027, 9.332, 13.456]]}}, "structure_relaxed_by_dft": {"cubic_cell_side_angstrom": 15.048, "positions_angstrom": {"Sb": [[8.246, 8.332, 11.226], [3.463, 14.518, 1.244], [7.783, 13.625, 4.355], [4.067, 3.59, 13.827], [10.918, 0.827, 4.16], [7.923, 1.231, 7.337], [0.437, 13.897, 9.138], [10.703, 12.542, 1.317], [11.879, 11.333, 9.738], [14.39, 2.966, 3.166], [7.941, 4.493, 10.27], [2.126, 4.178, 5.127], [7.748, 9.27, 5.515], [14.904, 5.418, 9.161], [8.692, 5.463, 2.466], [11.27, 3.572, 8.25], [1.933, 10.566, 4.406], [14.726, 9.223, 13.579], [4.856, 2.008, 9.848], [11.613, 4.076, 0.333], [5.967, 4.76, 4.796], [1.353, 13.355, 13.404], [5.794, 12.971, 2.109], [11.611, 7.012, 11.073], [3.588, 8.137, 5.665], [11.587, 11.672, 5.146], [8.031, 12.408, 8.143], [0.812, 5.362, 12.615], [0.74, 14.79, 4.799], [0.704, 2.143, 11.065], [9.882, 13.26, 12.685], [4.39, 8.303, 13.321], [12.838, 0.82, 13.174], [0.42, 10.589, 6.876], [6.869, 0.234, 13.748], [14.535, 10.694, 2.387], [3.782, 6.415, 1.88], [4.733, 9.263, 9.07], [12.04, 7.344, 7.058], [6.093, 11.887, 12.227], [4.183, 13.837, 6.728], [10.731, 8.468, 2.692]], "Se": [[12.334, 13.375, 13.655], [6.318, 0.568, 5.239], [6.43, 2.902, 11.826], [2.278, 0.704, 6.679], [13.709, 5.304, 6.822], [9.027, 15.008, 2.502], [7.156, 10.782, 10.068], [6.2, 3.133, 7.886], [1.6, 7.836, 12.252], [5.732, 7.063, 3.57], [6.211, 11.599, 6.48], [7.252, 12.953, 14.991], [1.057, 3.172, 8.636], [10.454, 13.622, 10.185], [0.231, 0.677, 13.969], [4.048, 3.557, 3.458], [9.523, 2.439, 9.894], [9.532, 10.956, 3.19], [3.14, 4.582, 11.574], [3.677, 14.537, 13.732], [8.922, 7.552, 0.941], [2.252, 0.086, 10.68], [1.49, 12.521, 0.807], [3.203, 12.844, 4.31], [9.493, 7.297, 4.838], [10.107, 5.912, 8.363], [1.378, 1.45, 2.75], [9.436, 0.707, 13.476]], "Te": [[0.458, 8.246, 1.069], [8.898, 3.434, 0.418], [5.721, 5.729, 14.797], [3.52, 9.296, 1.295], [13.766, 1.671, 5.614], [12.248, 10.236, 0.48], [12.526, 1.619, 1.418], [3.521, 10.734, 11.9], [5.477, 7.107, 10.813], [13.454, 8.525, 9.219], [2.173, 8.044, 8.218], [14.492, 11.809, 10.853], [13.056, 6.948, 13.606], [13.332, 9.201, 4.605], [9.106, 5.821, 12.588], [9.814, 10.116, 7.336], [13.329, 0.782, 10.274], [1.489, 6.819, 4.206], [12.792, 13.424, 3.043], [1.567, 4.439, 0.13], [6.095, 10.2, 2.217], [12.723, 4.326, 10.777], [13.79, 12.951, 6.725], [11.563, 5.314, 2.904], [10.833, 10.037, 12.066], [4.069, 5.45, 6.86], [5.853, 1.493, 1.012], [5.804, 14.426, 9.522], [10.192, 14.119, 6.34], [6.636, 7.574, 7.534], [2.543, 11.97, 8.327], [9.423, 3.038, 5.676], [7.172, 9.524, 13.623]]}}, "run_times": ["melt and quench on a learned NEP in LAMMPS, and an anneal on PET-MAD-S 1.6, 6 runs (97 to 103 atoms): 929 to 1,324 s each on 4 vCPUs (AMD EPYC).", "r²SCAN+rVV10 relaxation in VASP, 5 runs (97 to 103 atoms): 851 to 2,120 s each on 16 vCPUs (AMD EPYC, Intel Xeon).", "r²SCAN response to a field in VASP, with no result: 8,933 s on 16 vCPUs (AMD EPYC).", "r²SCAN+rVV10 elastic constants in VASP, 5 runs (97 to 103 atoms): 1,105 to 1,609 s each on 16 vCPUs (AMD EPYC).", "HSE06 levels in VASP, 4 runs (97 to 103 atoms): 206 to 473 s each on 16 vCPUs (AMD EPYC).", "r²SCAN optical spectrum in VASP, 4 runs (97 to 103 atoms): 622 to 1,466 s each on 16 vCPUs (AMD EPYC).", "r²SCAN response to a field in VASP, 3 runs (97 to 103 atoms): 1,177 to 12,314 s each on 16 vCPUs (AMD EPYC, Intel Xeon).", "r²SCAN+rVV10 force constants in VASP (97 atoms): 454 s on 16 vCPUs (Intel Xeon)."]}